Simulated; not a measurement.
{"material": "R-3m LiPb(10-11) on I4/m Nb₄N₅(001)", "family": "joints between two conductors", "design": {"substrate": "Nb4N5", "film": "LiPb", "fit": 1}, "method": "One abrupt interface between two stoichiometric slabs in vacuum, at 0 K, with the film strained to the substrate. Indices are on the axes of each space group's standard setting. Each crystal was relaxed beforehand in r²SCAN+rVV10 in VASP. The learned potential PET-MAD ranked its faces and endings, and with D3 chose the arrangement, and but for magnetic metals and some other magnets set the film's thinning and inner displacements and each slab's far face, which DFT holds as they are. r²SCAN+rVV10 in our DFT code (PAW, 480 eV, dipole correction) relaxed up to 6 Å on each side of the interface, and the same atoms of each slab alone, for up to three pairs of endings. The values are those of the pair with the highest work of separation less the cost of its two cuts, which is the potential's less what the bare slabs gain in DFT.", "check_against_measurements": {"summary": "The works were compared with published values for 30 pairs. The 6 pairs of solid elements, whose values rest on estimated surface energies, were 0.27 J/m² off (root mean square), but the 24 of a metal on a carbide, nitride or boride, mostly measured as liquid drops and then raised by 28% (the median by which the solid metals' calculated surface energies exceed their liquids' measured surface tensions), were 1.3 J/m² too high on average, and their differences hardly beat predicting none (1.15 against 1.26 J/m²). The work functions of 41 faces, nearly all of elements, were 0.31 eV off, and 0.11 eV too low on average. Works between other compounds, and the distance, are unchecked. About a fifth of the library was added after this comparison: most of its magnets, ordered alloys and semimetals, every crystal of over 24 atoms, and those with Pr, Nd or a noble gas.", "properties": {"work of separation": {"bar": "missed, with an error in a change of 1.18 J/m², against a bar of 0.45 and 1.44 for predicting no change", "least_change_taken_as_resolved": "1.45 J/m²"}, "contact potential": {"bar": "missed, with an error in a change of 0.41 eV, against a bar of 0.30 and 0.82 for predicting no change", "least_change_taken_as_resolved": "0.45 eV"}}}, "warnings": ["Nothing tests how far the two crystals would react in time, or whether this interface could be grown. Other faces, endings or oxygen contents can give very different values."], "caution": "Some of these results are doubtful; see the notes after them.", "substrate": {"formula": "Nb4N5", "space_group": "I4/m", "lattice_lengths_A": [6.866, 6.866, 4.275], "face": "(001)", "cells_in_the_ending": 1, "outer_planes_before_relaxing": "Nb₄N₅, Nb₄N₅ at 2.1 Å", "on_the_relaxed_bare_face": "each element's outermost atom lies at a depth of 0.0 Å for N and 0.4 Å for Nb", "bare_work_function_eV": 3.08}, "film": {"formula": "LiPb", "space_group": "R-3m", "lattice_lengths_A": [4.973, 4.973, 6.115], "face": "(10-11)", "cells_in_the_ending": 1, "outer_planes_before_relaxing": "Li, Pb at 1.8 Å", "on_the_relaxed_bare_face": "each element's outermost atom lies at a depth of 0.0 Å for Li and 1.6 Å for Pb", "note": "The lattice lengths are the unstrained crystal's, and the bare levels the strained film's.", "bare_work_function_eV": 2.71}, "fit": "4 cells of LiPb(10-11) on 1 of Nb₄N₅(001), with [01-1-1] along [100], in 47.1 Å² and 86 atoms; the film is strained by −2.4% and −2.6% in the plane and +4.0% along its normal", "values": {"work_of_separation_J_per_m2": 1.52, "shortest_distance_across_A": 2.0, "contact_potential_eV": -0.37}, "standard_errors": {}, "definitions": {"work_of_separation_J_per_m2": "The energy to part the interface into two relaxed slabs, with the film still strained.", "shortest_distance_across_A": "The shortest distance between an atom of the substrate and one of the film.", "contact_potential_eV": "The film's work function less the substrate's, on the bare faces that join."}, "search": ["the learned potential PET-MAD, with D3's dispersion, relaxed 32 placings of 2 pairs of endings, and has a work of separation of 1.72 J/m² for this one", "Nb₄N₅ ends, before relaxing and in one cell of its face, in Nb₄N₅, Nb₄N₅ at 2.1 Å", "LiPb ends, before relaxing and in one cell of its face, in Li, Pb at 1.8 Å"], "other_endings": ["in the same DFT with LiPb ending in Pb, Li at 1.8 Å, which ranks 0.62 J/m² behind: contact potential +1.01 eV and work of separation 0.88 J/m², with a bare work function of 4.09 eV for LiPb and Pb–N nearest across (its joined cell's furthest atom, of Pb, moved 0.19 Å)"], "bonding": "shortest distance across 2.00 Å (Li–N, the film's atom first); contacts within 1.17 times their covalent radii and 0.7 Å of both atoms' shortest: Li–N 14.9 per nm² at 2.00–2.24 Å", "structure": {"cell_A": [[6.866, 0.0, 0.0], [0.0, 6.866, 0.0], [0.0, 0.0, 38.4]], "symbols": "Nb Nb Nb Nb N N N N N Nb Nb Nb Nb N N N N N Nb Nb Nb Nb N N N N N Nb Nb Nb Nb N N N N N Nb Nb Nb Nb N N N N N Nb Nb Nb Nb N N N N N Pb Li Pb Li Pb Li Pb Li Pb Li Pb Li Pb Li Pb Li Pb Li Pb Li Pb Li Pb Li Pb Li Pb Li Pb Li Pb Li", "substrate_atoms": 54, "positions_from_the_learned_potential_A": [[1.38, 4.21, 6.99], [5.49, 2.65, 6.98], [2.66, 1.38, 6.98], [4.21, 5.48, 6.99], [3.43, 3.43, 6.65], [6.18, 4.71, 6.79], [0.69, 2.15, 6.79], [2.16, 6.18, 6.79], [4.71, 0.68, 6.79], [4.92, 0.68, 8.98], [1.95, 6.19, 8.97], [6.19, 4.92, 8.97], [0.68, 1.94, 8.97], [0.0, 6.86, 9.0], [2.78, 1.38, 8.95], [4.08, 5.48, 8.95], [5.48, 2.78, 8.95], [1.38, 4.08, 8.95], [1.48, 4.15, 11.1], [5.39, 2.71, 11.1], [2.71, 1.47, 11.1], [4.15, 5.39, 11.1], [3.43, 3.43, 11.12], [6.21, 4.75, 11.11], [0.65, 2.12, 11.12], [2.11, 6.22, 11.12], [4.75, 0.64, 11.12], [4.91, 0.72, 13.23], [1.95, 6.15, 13.24], [6.15, 4.91, 13.24], [0.72, 1.95, 13.23], [6.87, 0.0, 13.21], [2.78, 1.32, 13.22], [4.08, 5.55, 13.21], [5.54, 2.79, 13.2], [1.32, 4.08, 13.23], [1.45, 4.15, 15.4], [5.4, 2.75, 15.35], [2.73, 1.44, 15.39], [4.11, 5.4, 15.36], [3.42, 3.43, 15.4], [6.21, 4.82, 15.38], [0.65, 2.07, 15.37], [2.05, 6.22, 15.39], [4.81, 0.65, 15.37], [4.88, 0.76, 17.35], [2.05, 6.08, 17.42], [6.05, 4.83, 17.4], [0.75, 2.01, 17.36], [6.86, 0.01, 17.69], [2.81, 1.33, 17.57], [4.08, 5.53, 17.54], [5.54, 2.78, 17.52], [1.31, 4.07, 17.59], [1.83, 2.06, 31.75], [0.12, 3.78, 29.94], [1.84, 2.05, 28.29], [0.13, 3.77, 26.5], [1.84, 2.06, 24.67], [0.1, 3.92, 22.87], [1.63, 2.05, 21.41], [0.91, 3.92, 19.51], [5.27, 2.06, 31.75], [3.56, 3.78, 29.94], [5.27, 2.05, 28.29], [3.56, 3.77, 26.5], [5.27, 2.06, 24.67], [3.58, 3.8, 22.8], [5.32, 2.11, 21.02], [3.45, 3.43, 17.6], [1.83, 5.49, 31.75], [0.12, 0.34, 29.94], [1.84, 5.49, 28.29], [0.13, 0.34, 26.5], [1.84, 5.49, 24.67], [6.86, 0.18, 22.84], [2.12, 5.72, 21.05], [0.08, 0.14, 19.64], [5.27, 5.49, 31.75], [3.56, 0.34, 29.94], [5.27, 5.49, 28.29], [3.56, 0.34, 26.5], [5.27, 5.49, 24.67], [3.69, 0.36, 22.86], [5.25, 5.23, 20.81], [3.08, 1.11, 19.47]], "relaxed_positions_A": [[1.38, 4.21, 6.99], [5.49, 2.65, 6.98], [2.66, 1.38, 6.98], [4.21, 5.48, 6.99], [3.43, 3.43, 6.65], [6.18, 4.71, 6.79], [0.69, 2.15, 6.79], [2.16, 6.18, 6.79], [4.71, 0.68, 6.79], [4.92, 0.68, 8.98], [1.95, 6.19, 8.97], [6.19, 4.92, 8.97], [0.68, 1.94, 8.97], [0.0, 6.86, 9.0], [2.78, 1.38, 8.95], [4.08, 5.48, 8.95], [5.48, 2.78, 8.95], [1.38, 4.08, 8.95], [1.48, 4.15, 11.1], [5.39, 2.71, 11.1], [2.71, 1.47, 11.1], [4.15, 5.39, 11.1], [3.43, 3.43, 11.12], [6.21, 4.75, 11.11], [0.65, 2.12, 11.12], [2.11, 6.22, 11.12], [4.75, 0.64, 11.12], [4.9, 0.71, 13.28], [1.96, 6.16, 13.28], [6.16, 4.9, 13.28], [0.71, 1.96, 13.29], [6.86, 0.0, 13.27], [2.77, 1.33, 13.23], [4.09, 5.54, 13.22], [5.54, 2.78, 13.21], [1.33, 4.09, 13.23], [1.47, 4.13, 15.42], [5.38, 2.73, 15.38], [2.72, 1.45, 15.43], [4.12, 5.37, 15.39], [3.42, 3.42, 15.43], [6.22, 4.78, 15.39], [0.63, 2.08, 15.39], [2.07, 6.22, 15.4], [4.78, 0.63, 15.39], [4.93, 0.75, 17.41], [2.02, 6.07, 17.45], [6.05, 4.86, 17.43], [0.74, 1.98, 17.43], [6.88, -0.02, 17.69], [2.82, 1.3, 17.61], [4.05, 5.52, 17.56], [5.53, 2.8, 17.54], [1.32, 4.05, 17.62], [1.85, 2.13, 31.84], [0.14, 3.84, 30.04], [1.85, 2.12, 28.38], [0.14, 3.84, 26.6], [1.85, 2.13, 24.77], [0.08, 3.91, 22.92], [1.75, 2.16, 21.31], [0.77, 3.94, 19.54], [5.28, 2.13, 31.84], [3.57, 3.84, 30.04], [5.28, 2.12, 28.38], [3.57, 3.84, 26.6], [5.28, 2.13, 24.77], [3.63, 3.85, 22.96], [5.29, 2.18, 20.97], [3.45, 3.41, 17.87], [1.85, 5.56, 31.84], [0.14, 0.41, 30.04], [1.85, 5.56, 28.38], [0.14, 0.41, 26.6], [1.85, 5.56, 24.77], [6.89, 0.32, 22.89], [2.03, 5.63, 21.15], [0.12, 0.18, 19.7], [5.28, 5.56, 31.84], [3.57, 0.41, 30.04], [5.28, 5.56, 28.38], [3.57, 0.41, 26.6], [5.28, 5.56, 24.77], [3.64, 0.43, 22.93], [5.19, 5.43, 20.9], [3.14, 0.89, 19.53]], "largest_force_eV_per_A": 0.021}, "notes_on_the_results": {"warnings": ["The joined cell has rearranged, moving an atom of Li in LiPb by 1.5 Å, and another search could end elsewhere.", "The crystals have begun to react or mix, and the values include that. These atoms have lost at least half of their shortest bonds to their own crystal, and are bonded to the other: 1 Li of LiPb (from Pb to N)."]}, "run_times": ["structure search with the learned potential PET-MAD and D3 (86 atoms): 125 s on 16 vCPUs (AMD EPYC).", "r²SCAN+rVV10 relaxation of a slab in our DFT code, 5 runs (32 to 86 atoms): 18 to 174 s each on 16 vCPUs (AMD EPYC, Intel Xeon).", "r²SCAN+rVV10 single point of a slab in our DFT code, 5 runs (32 to 86 atoms): 38 to 305 s each on 16 vCPUs (AMD EPYC, Intel Xeon)."]}